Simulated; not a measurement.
{"formula": "Rh6Cu5Sb", "space_group": "Cmmm", "property": "electric field gradients and quadrupole couplings", "method": {"name": "r²SCAN", "program": "dft", "known_error": "In our tests on 74 crystals, none a known magnet or with a U, 83 quadrupole couplings lay typically 10% from the measured ones, but small ones can be far off, and in four salts with nearly degenerate d orbitals Fe's Mössbauer splittings were mostly 1.6 to 3 times too large."}, "notes": ["The gradients are for atoms at rest. Vzz is the tensor's principal value of largest size. A coupling is the size of eQVzz/h, for the isotope's tabulated quadrupole moment Q (Stone, IAEA, INDC(NDS)-0833, 2021). A site's number counts its element's sites in the structure's order.", "Spin–orbit coupling is left out, which can move the gradients at and beside Sb. In our tests it moved some heavy elements' by next to nothing, and Bi's in Bi₂Se₃ by over half.", "The gradients are those of the magnetic state, whose order, uneven filling of the orbitals or slight distortion can give a site a gradient or an asymmetry that the structure's symmetry forbids. Where it makes a site's atoms differ, the largest is given. An NQR line leaves out the hyperfine field of that order, which would split it.", "The remaining notes are on the crystal's structure and ground state.", "The magnetic orders were compared without spin–orbit coupling, which is strong on Rh, and can change which is lowest."], "caution": "Some of these results are doubtful; see the notes after them.", "structure": {"cell": {"a": 4.233, "b": 12.692, "c": 5.971}, "sites": [["Rh", "4k", 0, 0, 0.2481], ["Rh", "8n", 0, 0.3311, 0.2429], ["Cu", "2b", 0.5, 0, 0], ["Cu", "4i", 0, 0.1636, 0], ["Cu", "4j", 0, 0.1723, 0.5], ["Sb", "2c", 0.5, 0, 0.5]], "relaxed_in": "r²SCAN", "starting_structure": "a calculated one from the Alexandria database"}, "values": {"sites": {"Rh1": {"Vzz_1e21_V_per_m2": -1.48, "asymmetry": 0.67}, "Rh2": {"Vzz_1e21_V_per_m2": -0.55, "asymmetry": 0.82}, "Cu1": {"Vzz_1e21_V_per_m2": 2.71, "asymmetry": 0.82, "Vzz_axis": "along c", "isotope": "63Cu", "quadrupole_coupling_size_MHz": 14.4, "highest_NQR_line_MHz": 7.96}, "Cu2": {"Vzz_1e21_V_per_m2": -1.05, "asymmetry": 0.35, "Vzz_axis": "along b", "isotope": "63Cu", "quadrupole_coupling_size_MHz": 5.6, "highest_NQR_line_MHz": 2.86}, "Cu3": {"Vzz_1e21_V_per_m2": -1.31, "asymmetry": 0.4, "Vzz_axis": "along c", "isotope": "63Cu", "quadrupole_coupling_size_MHz": 6.94, "highest_NQR_line_MHz": 3.56}, "Sb": {"Vzz_1e21_V_per_m2": -2.79, "asymmetry": 0.52, "isotope": "121Sb", "quadrupole_coupling_size_MHz": 36.6, "highest_NQR_line_MHz": 10.5}}}, "ground_state": {"method": "r²SCAN", "program": "dft", "energy_above_hull_meV_per_atom": 80, "magnetic_order": "ferromagnetic"}, "notes_on_the_results": {"notes": ["By Löwdin's projections, Cu1's d orbitals hold 9.70 electrons, and dxy + dx²−y² − (dxz + dyz)/2 − dz² is +0.02, with z along the axis of Vzz; Cu2's d orbitals hold 9.65 electrons, and dxy + dx²−y² − (dxz + dyz)/2 − dz² is −0.03, with z along the axis of Vzz; Cu3's d orbitals hold 9.68 electrons, and dxy + dx²−y² − (dxz + dyz)/2 − dz² is −0.01, with z along the axis of Vzz. These counts move charge from anions to cations, so they compare only between sites with like neighbours, and to about 0.03 electron. A positive imbalance makes Vzz more positive, but uneven p orbitals, which aren't counted, often outweigh it.", "At Rh1, Rh2 and Sb, a coarser mesh of k-points may change the gradient by up to a quarter, or by 0.04 × 10²¹ V/m² where it is small.", "Where the asymmetry is near 1, Vzz's sign and axis say little.", "The remaining notes are on the crystal's structure and ground state.", "DFT often gives a metal weak moments that the real one lacks, so this one's may not be real."]}, "run_times": {"this_property": ["r²SCAN single point with electric field gradients, 2 runs (12 atoms, spin-polarised): 58 s (540 k-points) and 89 s (1,152 k-points) on 16 vCPUs (Intel Xeon).", "r²SCAN single point (12 atoms, 540 k-points, spin-polarised): 69 s on 16 vCPUs (Intel Xeon).", "Together these used 58 vCPU-minutes."]}}